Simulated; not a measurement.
{"formula": "Sc5MgIn2", "space_group": "Amm2", "property": "magnetic moments under pressure", "method": {"name": "r²SCAN, from cells of slightly less and more volume with the shape and atoms relaxed, at 0 K", "program": "dft", "known_error": "In our tests of r²SCAN on three strongly magnetic metals, the net moment's fall with pressure was within 12% of the measured one in two of them, but three times too small in YFe₂, and in 29 crystals whose d ln m/d ln V was 1 or more, another meta-GGA found no magnetic order in half, and typically differed by a factor of two in the rest."}, "notes": ["The remaining notes are on the crystal's structure and ground state.", "r²SCAN can give a metal moments that are too large, or that the real one lacks, and can choose the wrong order."], "caution": "The crystal's structure or ground state is in some doubt; see the notes after the results.", "structure": {"cell": {"a": 5.188, "b": 6.531, "c": 10.815}, "sites": [["Sc", "2a", 0, 0, 0], ["Sc", "4d", 0, 0.2425, 0.2497], ["Sc", "4e", 0.5, 0.2475, 0.4332], ["Mg", "2b", 0.5, 0, 0.6878], ["In", "2a", 0, 0, 0.5018], ["In", "2b", 0.5, 0, 0.1755]], "relaxed_in": "r²SCAN", "starting_structure": "a calculated one from the Open Quantum Materials Database"}, "values": {"log_moment_slope_with_log_volume": 0.2, "hydrostatic_bulk_modulus_GPa": 64.3}, "ground_state": {"method": "r²SCAN", "program": "dft", "energy_above_hull_meV_per_atom": 29, "magnetic_order": "ferromagnetic", "kind_of_order_is_decided_in_this_method": false}, "notes_on_the_results": {"notes": ["With 2% less and more volume (steps of 0.02 in ln V), and the shape and atoms relaxed, in the same magnetic order, the pressure changes by +1.34 and −1.24 GPa, which is a bulk modulus of 64.3 GPa. Each 1% of volume changes a by 0.34%, b by 0.34% and c by 0.32%.", "The integral of the spin density's size, which is 0.37 μB per atom, changes by −0.40% when squeezed and by +0.42% when stretched, so d ln m/d ln V is 0.20. The net moment changes by −0.002 and +0.003 μB per formula unit.", "The remaining notes are on the crystal's structure and ground state.", "The magnetic order is undecided, since the lowest states are too close to rank with confidence."]}, "run_times": {"this_property": ["r²SCAN relaxation in a fixed cell, 8 runs (8 atoms, 504 k-points, spin-polarised): from 35 s (2 steps) to 77 s (4 steps) on 16 vCPUs (AMD EPYC), summing to 6.8 min."]}}